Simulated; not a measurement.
{"series": "Permittivity and gap: anatase TiO₂ with 1 Sn for Ti in 8 formula units, as a (hkl) film at −2% biaxial strain", "what_changes": "the film's plane", "about": "These values are gathered from the members' own records, and the series may have further members that aren't given here. A pair of members is compared in the methods that have both. The methods disagree on it if two put it in opposite orders, each by more than any stated margin, and it's otherwise too close to tell if one is within that margin. Signs are counted likewise. A percentage is null where the mean size is within the margin. Agreement between methods doesn't show that they're right.", "quantities": [{"quantity": "1000 over the static permittivity normal to the film", "methods_and_checks": ["DFT in VASP at 0 K, in small ordered cells, from structures that the learned potential PET-MAD proposed. Each functional has its own relaxations. A ferroelectric cell's permittivity is that of one frozen domain. So a dopant or strain that makes it more polar can lower it here, and yet raise it at room temperature, by bringing the Curie point nearer. No such permittivity has a check against measurements. Of the checks against measurements that bear on such cells, r²SCAN+rVV10 passed 1 and missed 4, as the members' records say. It missed the check of changes with doping and alloying. A doped cell is one arrangement in one shape of cell, either of which can decide the sign of a change."], "members": [{"member": "(001)", "note": "Its own record lists a doubt.", "r²SCAN+rVV10": 43.5, "PBEsol": 42.0, "LDA": 45.4}, {"member": "(101)", "note": "By formal charges, its ions' shifts give a polarisation in µC/cm² of 1.1 in r²SCAN+rVV10, 1.3 in PBEsol and 1.1 in the LDA.", "r²SCAN+rVV10": 17.1, "PBEsol": 15.0, "LDA": 18.7}], "agreement": {"margin": 0.5, "all methods": {"on_each_member's_sign": {"agree": 2, "disagree": 0}, "on_each_pair's_order": {"agree": 1, "disagree": 0}}, "PBEsol against r²SCAN+rVV10": {"on_each_member's_sign": {"agree": 2, "disagree": 0}, "on_each_pair's_order": {"agree": 1, "disagree": 0}, "mean_difference": -1.8, "mean_absolute_difference_as_percent_of_the_mean_size": 5.9, "mean_absolute_difference_in_changes_between_members_as_percent_of_their_mean_size": 2.3}, "LDA against r²SCAN+rVV10": {"on_each_member's_sign": {"agree": 2, "disagree": 0}, "on_each_pair's_order": {"agree": 1, "disagree": 0}, "mean_difference": 1.75, "mean_absolute_difference_as_percent_of_the_mean_size": 5.8, "mean_absolute_difference_in_changes_between_members_as_percent_of_their_mean_size": 1.1}}}, {"quantity": "1000 over the mean static permittivity", "methods_and_checks": ["DFT in VASP at 0 K, in small ordered cells, from structures that the learned potential PET-MAD proposed. Each functional has its own relaxations. A ferroelectric cell's permittivity is that of one frozen domain. So a dopant or strain that makes it more polar can lower it here, and yet raise it at room temperature, by bringing the Curie point nearer. No such permittivity has a check against measurements. Of the checks against measurements that bear on such cells, r²SCAN+rVV10 passed 1 and missed 4, as the members' records say. It missed the check of changes with doping and alloying. A doped cell is one arrangement in one shape of cell, either of which can decide the sign of a change."], "members": [{"member": "(001)", "note": "Its own record lists a doubt.", "r²SCAN+rVV10": 31.6, "PBEsol": 30.0, "LDA": 33.7}, {"member": "(101)", "note": "By formal charges, its ions' shifts give a polarisation in µC/cm² of 1.1 in r²SCAN+rVV10, 1.3 in PBEsol and 1.1 in the LDA.", "r²SCAN+rVV10": 25.4, "PBEsol": 23.1, "LDA": 27.3}], "agreement": {"margin": 0.4, "all methods": {"on_each_member's_sign": {"agree": 2, "disagree": 0}, "on_each_pair's_order": {"agree": 1, "disagree": 0}}, "PBEsol against r²SCAN+rVV10": {"on_each_member's_sign": {"agree": 2, "disagree": 0}, "on_each_pair's_order": {"agree": 1, "disagree": 0}, "mean_difference": -1.95, "mean_absolute_difference_as_percent_of_the_mean_size": 6.8, "mean_absolute_difference_in_changes_between_members_as_percent_of_their_mean_size": 11.3}, "LDA against r²SCAN+rVV10": {"on_each_member's_sign": {"agree": 2, "disagree": 0}, "on_each_pair's_order": {"agree": 1, "disagree": 0}, "mean_difference": 2.0, "mean_absolute_difference_as_percent_of_the_mean_size": 7.0, "mean_absolute_difference_in_changes_between_members_as_percent_of_their_mean_size": 3.2}}}, {"quantity": "the permittivity between fields of ±1 MV/cm normal to the film", "methods_and_checks": ["DFT in VASP at 0 K, in small ordered cells, from structures that the learned potential PET-MAD proposed. Each functional has its own relaxations. Of the checks against measurements that bear on such cells, r²SCAN+rVV10 passed none and missed 1, as the members' records say. A doped cell is one arrangement in one shape of cell, either of which can decide the sign of a change."], "members": [{"member": "(001)", "note": "Its own record lists a doubt.", "r²SCAN+rVV10": 23.0, "PBEsol": 23.7, "LDA": 22.1}, {"member": "(101)", "r²SCAN+rVV10": 58.2, "PBEsol": 65.4, "LDA": 52.8}], "agreement": {"margin": 1.6, "all methods": {"on_each_member's_sign": {"agree": 2, "disagree": 0}, "on_each_pair's_order": {"agree": 1, "disagree": 0}}, "PBEsol against r²SCAN+rVV10": {"on_each_member's_sign": {"agree": 2, "disagree": 0}, "on_each_pair's_order": {"agree": 1, "disagree": 0}, "mean_difference": 3.95, "mean_absolute_difference_as_percent_of_the_mean_size": 9.7, "mean_absolute_difference_in_changes_between_members_as_percent_of_their_mean_size": 18.5}, "LDA against r²SCAN+rVV10": {"on_each_member's_sign": {"agree": 2, "disagree": 0}, "on_each_pair's_order": {"agree": 1, "disagree": 0}, "mean_difference": -3.15, "mean_absolute_difference_as_percent_of_the_mean_size": 7.8, "mean_absolute_difference_in_changes_between_members_as_percent_of_their_mean_size": 12.8}}}, {"quantity": "the gap, in eV", "methods_and_checks": ["DFT in VASP at 0 K, in small ordered cells, from structures that the learned potential PET-MAD proposed. Each functional has its own relaxations, but for the hybrids and any G₀W₀, which are on the r²SCAN+rVV10 structures. Of the checks against measurements that bear on such cells, HSE06 passed 1 and missed none, as the members' records say. A doped cell is one arrangement in one shape of cell, either of which can decide the sign of a change."], "members": [{"member": "(001)", "note": "Its own record lists a doubt.", "r²SCAN+rVV10": 2.82, "PBEsol": 2.42, "LDA": 2.42, "HSE06": 3.99, "dielectric-dependent hybrid": 3.9}, {"member": "(101)", "r²SCAN+rVV10": 2.6, "PBEsol": 2.2, "LDA": 2.19, "HSE06": 3.77, "dielectric-dependent hybrid": 3.67}], "agreement": {"margin": 0.02, "all methods": {"on_each_member's_sign": {"agree": 2, "disagree": 0}, "on_each_pair's_order": {"agree": 1, "disagree": 0}}, "PBEsol against r²SCAN+rVV10": {"on_each_member's_sign": {"agree": 2, "disagree": 0}, "on_each_pair's_order": {"agree": 1, "disagree": 0}, "mean_difference": -0.4, "mean_absolute_difference_as_percent_of_the_mean_size": 14.8, "mean_absolute_difference_in_changes_between_members_as_percent_of_their_mean_size": 0.0}, "LDA against r²SCAN+rVV10": {"on_each_member's_sign": {"agree": 2, "disagree": 0}, "on_each_pair's_order": {"agree": 1, "disagree": 0}, "mean_difference": -0.405, "mean_absolute_difference_as_percent_of_the_mean_size": 14.9, "mean_absolute_difference_in_changes_between_members_as_percent_of_their_mean_size": 4.5}, "HSE06 against r²SCAN+rVV10": {"on_each_member's_sign": {"agree": 2, "disagree": 0}, "on_each_pair's_order": {"agree": 1, "disagree": 0}, "mean_difference": 1.17, "mean_absolute_difference_as_percent_of_the_mean_size": 43.2, "mean_absolute_difference_in_changes_between_members_as_percent_of_their_mean_size": 0.0}, "dielectric-dependent hybrid against r²SCAN+rVV10": {"on_each_member's_sign": {"agree": 2, "disagree": 0}, "on_each_pair's_order": {"agree": 1, "disagree": 0}, "mean_difference": 1.07, "mean_absolute_difference_as_percent_of_the_mean_size": 39.7, "mean_absolute_difference_in_changes_between_members_as_percent_of_their_mean_size": 4.5}}}]}